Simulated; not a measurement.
{"formula": "ScRh6Sb4", "space_group": "P-6m2", "property": "Bader charges", "method": {"name": "r²SCAN, with Bader's analysis of the density", "program": "our DFT code", "known_error": "In our tests on over 100 crystals, our DFT code's and VASP's mean charges of an element differed by 0.01 e in the median, and by about 0.3 e at most, in perchlorates, where our DFT code's match a calculation with all the electrons."}, "notes": ["Sites are numbered by element in the order of the structure's list, and are given only where an element's atoms differ by 0.05 e or more.", "A Bader charge is not an oxidation state: in a salt it's usually smaller, and in an alloy it also counts how the atoms share the space.", "Our own script averages the atoms' charges, and gives any maximum of the density on a bond between two like atoms of a non-metal or metalloid to those atoms.", "Electrons between the atoms, as in an electride, count as an atom's unless the density has a maximum there.", "The values leave out spin–orbit coupling."], "values": {"mean_charges_e": {"Sc": 1.63, "Rh": -0.5, "Sb": 0.35}, "charges_of_unlike_sites_e": {"Rh1": -0.39, "Rh2": -0.62, "Sb1": 0.56, "Sb2": 0.27}, "mean_basin_volumes_Å3": {"Sc": 12.6, "Rh": 18.0, "Sb": 18.7}}, "structure": {"cell": {"a": 7.616, "c": 3.889}, "sites": [["Sc", "1a", 0, 0, 0], ["Rh", "3j", 0.5343, 0.4657, 0], ["Rh", "3k", 0.1959, 0.8041, 0.5], ["Sb", "1c", "1/3", "2/3", 0], ["Sb", "3k", 0.812, 0.188, 0.5]], "relaxed_in": "r²SCAN", "starting_structure": "a calculated one from the Alexandria database"}, "ground_state": {"method": "r²SCAN", "program": "our DFT code", "energy_above_hull_meV_per_atom": 86, "magnetic_order": "none"}, "run_times": {"this_property": ["Our DFT code, r²SCAN single point with Bader charges (11 atoms, 637 k-points): 74 s on 4 vCPUs (Intel Xeon)."]}}